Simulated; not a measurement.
{"formula": "BaTi(BO3)2", "space_group": "R-3", "property": "phonon spectrum", "method": {"name": "harmonic phonons by finite displacements in r²SCAN", "program": "The DFT code for the forces and phonopy 4.13 for the interpolation, with our own scripts for the force constants and sums", "known_error": "In our tests of r²SCAN on insulators without moments, the highest optical frequency at Γ, without any longitudinal shift, was typically 1.3% from the measured one (91 crystals) and the entropy at 298 K 1.2% (62), with nine in ten within about 6 and 4%, but one soft polar mode was 30% too low."}, "notes": ["The force constants are from frozen waves at 8 distinct wavevectors, on a superlattice that is at least 15 Å across.", "The LO–TO splitting is from Born charges and ε∞ found by perturbation theory with r²SCAN.", "The optical frequencies at Γ are without the shift of the longitudinal modes.", "The sums over the modes are given whether or not the crystal survives to each temperature, and leave out anharmonicity and thermal expansion.", "An instability between the calculated wavevectors could be missed, as could a weak one to a uniform strain.", "The Debye temperature is that of a Debye spectrum with the same mean frequency, and can lie far from the usual one, which rests on the sound waves.", "Wavevectors q are in the reciprocal axes of the conventional cell.", "The remaining notes are on the crystal's structure and ground state.", "The gap in r²SCAN is typically 20 to 30% too narrow, by our tests."], "caution": "Some of these results are doubtful; see the notes after them.", "structure": {"cell": {"a": 5.039, "c": 16.418}, "sites": [["Ba", "3a", 0, 0, 0], ["Ti", "3b", 0, 0, 0.5], ["B", "6c", 0, 0, 0.2339], ["O", "18f", 0.0239, 0.4671, 0.9035]], "relaxed_in": "r²SCAN", "starting_structure": "a measured one from the Crystallography Open Database"}, "values": {"has_imaginary_modes": false, "highest_frequency_cm-1": 1407, "optical_frequencies_at_gamma_cm-1": [89, 108, 108, 130, 130, 142, 221, 259, 259, 319, 319, 376, 376, 393, 407, 604, 604, 617, 617, 715, 742, 1007, 1035, 1215, 1215, 1233, 1233], "highest_longitudinal_frequency_at_gamma_cm-1": 1404, "frequencies_at_zone_boundary_cm-1": {"q = (0, 0, 3/2)": [34, 34, 74, 77, 77, 111, 111, 126, 153, 230, 291, 291, 334, 334, 351, 351, 391, 486, 610, 610, 613, 613, 747, 757, 1020, 1036, 1223, 1223, 1227, 1227], "q = (1/2, 0, 1/2)": [55, 68, 79, 90, 134, 147, 177, 230, 231, 277, 294, 296, 300, 314, 350, 362, 409, 431, 596, 605, 639, 641, 727, 727, 1002, 1002, 1220, 1223, 1248, 1396], "q = (0, 1/2, 1)": [55, 71, 79, 88, 101, 139, 187, 217, 233, 270, 282, 296, 314, 327, 340, 366, 427, 435, 596, 601, 620, 651, 727, 730, 1001, 1003, 1216, 1227, 1238, 1396]}, "dispersion_cm-1": {"(ζ, 0, 0)": {"ζ = 0": [0, 0, 0, 89, 108, 117, 130, 130, 142, 221, 259, 262, 319, 376, 376, 393, 407, 507, 604, 617, 617, 623, 715, 742, 1007, 1035, 1215, 1233, 1233, 1404], "ζ = 3/4": [57, 66, 76, 95, 110, 138, 147, 157, 200, 250, 277, 296, 325, 352, 352, 369, 409, 446, 602, 609, 618, 643, 734, 740, 1005, 1015, 1221, 1225, 1240, 1341], "ζ = 3/2": [55, 71, 79, 88, 101, 139, 187, 217, 233, 270, 282, 296, 314, 327, 340, 366, 427, 435, 596, 601, 620, 651, 727, 730, 1001, 1003, 1216, 1227, 1238, 1396]}, "(ζ, ζ, 0)": {"ζ = 0": [0, 0, 0, 89, 108, 117, 130, 130, 142, 221, 259, 262, 319, 376, 376, 393, 407, 507, 604, 617, 617, 623, 715, 742, 1007, 1035, 1215, 1233, 1233, 1404], "ζ = 1/3*": [74, 78, 81, 105, 144, 167, 221, 226, 238, 262, 272, 275, 315, 348, 354, 367, 368, 429, 603, 612, 627, 648, 726, 727, 997, 998, 1217, 1228, 1241, 1401], "ζ = 1/2": [55, 71, 79, 88, 101, 139, 187, 217, 233, 270, 282, 296, 314, 327, 340, 366, 427, 435, 596, 601, 620, 651, 727, 730, 1001, 1003, 1216, 1227, 1238, 1396]}, "(0, 0, ζ)": {"ζ = 0": [0, 0, 0, 108, 108, 130, 130, 138, 142, 236, 259, 259, 319, 319, 376, 376, 393, 491, 604, 604, 617, 617, 742, 761, 1022, 1035, 1215, 1215, 1233, 1233], "ζ = 3/4*": [21, 21, 65, 87, 87, 118, 119, 119, 157, 233, 277, 277, 319, 319, 370, 370, 391, 488, 606, 606, 616, 616, 744, 760, 1022, 1035, 1217, 1217, 1233, 1233], "ζ = 3/2": [34, 34, 74, 77, 77, 111, 111, 126, 153, 230, 291, 291, 334, 334, 351, 351, 391, 486, 610, 610, 613, 613, 747, 757, 1020, 1036, 1223, 1223, 1227, 1227]}}, "density_of_states": {"bin_width_cm-1": 100, "percent_of_modes": [12, 13, 14, 15, 5, 1, 12, 7, 0, 1, 5, 0, 10, 2, 1]}, "mean_frequency_cm-1": 507, "mean_frequency_by_element_cm-1": {"Ba": 85, "Ti": 316, "B": 894, "O": 480}, "debye_temperature_of_the_mean_frequency_K": 972, "widest_gap_cm-1": 235, "branch_groups": [{"branches": 18, "range_cm-1": [0, 507], "kinetic_energy_percent": {"O": 62, "Ba": 17, "Ti": 16}}, {"branches": 4, "range_cm-1": [595, 651], "kinetic_energy_percent": {"O": 84, "B": 12}}, {"branches": 2, "range_cm-1": [715, 761], "kinetic_energy_percent": {"B": 75, "O": 25}}, {"branches": 2, "range_cm-1": [996, 1036], "kinetic_energy_percent": {"O": 98}}, {"branches": 4, "range_cm-1": [1214, 1407], "kinetic_energy_percent": {"B": 73, "O": 27}}], "zero_point_energy_meV_per_atom": 94.2, "vibrational_free_energy_meV_per_atom": {"50 K": 94, "100 K": 92, "200 K": 83, "298 K": 68, "600 K": -11, "1000 K": -165}, "vibrational_entropy_J_per_K_mol_atoms": {"50 K": 1.8, "100 K": 5.3, "200 K": 12.2, "298 K": 17.9, "600 K": 31.1, "1000 K": 42.6}, "isochoric_heat_capacity_J_per_K_mol_atoms": {"50 K": 3.3, "100 K": 7.2, "200 K": 12.7, "298 K": 16.1, "600 K": 21.2, "1000 K": 23.4}, "isochoric_specific_heat_at_298_K_J_per_g_K": 0.532, "mean_on_site_force_constant_N_per_m": {"Ba": 77, "Ti": 361, "B": 608, "O": 322}, "rms_displacement_along_one_axis_at_298_K_Å": null, "rms_displacement_along_one_axis_at_0_K_Å": null, "rms_displacement_by_axis_at_298_K_Å": null}, "ground_state": {"method": "r²SCAN", "program": "dft", "energy_above_hull_meV_per_atom": 0, "magnetic_order": "none"}, "notes_on_the_results": {"notes": ["No mode is imaginary at the wavevectors that were calculated. Between them the interpolation dips to 3i cm⁻¹ in a few modes, which is probably its own error.", "The zone's boundary is listed only where a wave doubles the cell. The softest mode there has 51% of its kinetic energy on Ba and 45% on O. O moves furthest.", "The displacements are unsettled and may be far off, and the sums at 50 to 200 K are less sure than the rest, since they rest on the longest waves, which the interpolation makes too soft.", "The dispersion's lines are in the reciprocal axes of the conventional cell, and run from Γ up to the wave that doubles the primitive cell. A point with * is interpolated, which is least sure for the lowest branches, and can make a real mode imaginary. At ζ = 0 the longitudinal modes have their shift for that direction. Here the interpolation may well make the lowest modes too soft."]}, "run_times": {"this_property": ["r²SCAN single point, 13 runs (10 atoms, 256 k-points): 14 to 26 s each on 4 vCPUs (AMD EPYC), summing to 4.9 min.", "r²SCAN single point, 98 runs: from 9 s (20 atoms, 128 k-points) to 38 s (40 atoms, 64 k-points) on 16 vCPUs, summing to 31 min.", "r²SCAN DFPT permittivity and Born charges with their ground state (10 atoms, 162 k-points, further k-points of its own for the field's response): 6 s on 16 vCPUs (AMD EPYC).", "phonopy, phonon spectrum and thermal properties from given force constants (10 atoms): 5 s on 4 vCPUs (AMD EPYC).", "phonopy, phonon density of states from given force constants (10 atoms): 4 s on 4 vCPUs (AMD EPYC).", "phonopy, phonon dispersion from given force constants (10 atoms): 2 s on 4 vCPUs (AMD EPYC).", "Together these used 8.7 vCPU-hours."]}}